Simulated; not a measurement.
{"series": "Al(CH3CH(CH2)CH3)2(CH3CH(CH3)O)* (CH3CH(CH2)CH3 is isobutyl, C4H9), on the clean faces of conductors", "what_changes": "the face", "about": "These values are gathered from the members' own records, and the series may have further members that aren't given here. A pair of members is compared in the methods that have both. The methods disagree on it if two put it in opposite orders, each by more than any stated margin, and it's otherwise too close to tell if one is within that margin. Signs are counted likewise. A percentage is null where the mean size is within the margin. Agreement between methods doesn't show that they're right.", "quantities": [{"quantity": "the energy of Al(CH3CH(CH2)CH3)2(CH3CH(CH3)O)(g) → Al(CH3CH(CH2)CH3)2(CH3CH(CH3)O)*, in eV", "methods_and_checks": ["Plane-wave PAW DFT. rev-vdW-DF2 made the structures and vibrations, from starts that learned potentials proposed, and r²SCAN+rVV10, optB88-vdW and RPBE are single points on those structures. optB88-vdW is close kin to rev-vdW-DF2, so their agreement shows little, and RPBE has no dispersion, so it binds large fragments too weakly. A star marks what is adsorbed. Each fragment is alone in its cell on a clean face, where a film that grows is crowded and rough. Energies are electronic, with no zero-point energy unless they say so. Against 9 binding energies of H, O and small molecules on Ru, Rh and Ir, derived from measurements, the mean absolute error was 0.33 eV (29% of the mean size) in rev-vdW-DF2, 0.49 (43%) in r²SCAN+rVV10, 0.33 (29%) in optB88-vdW and 0.29 (25%) in RPBE. In rev-vdW-DF2, all of them were too strong. RPBE's error is mostly that of NH₃ and two alkanes, which it binds too weakly or not at all. In rev-vdW-DF2, 7 differences between them of over 0.2 eV (0.61 on average) were 25% off, and 100% had the right sign. So rev-vdW-DF2 missed our pass mark (0.2 eV and 25%, with differences under 50% off and 85% right in sign). Trends between faces are barely tested. No measured case had a halogen, a precursor or a large ligand, or was on Mo or a compound. In all 26 whole reactions that were checked against tabulated enthalpies (of metal halides, carbonyls and RuO₄), all four methods put the way from the gaseous precursor to the film too far uphill, by a mean 1.6 to 1.9 eV a molecule (47% to 57% of the mean size). Their spread doesn't show this error, and how it's shared among the steps is unknown."], "members": [{"member": "Al₃Ti(110)", "note": "In DFT 1 of its 4 starts didn't stay whole, and the lowest of those became Al(CH3CH(CH2)CH3)(CH3CH(CH3)O)* + CH3CH(CH2)CH3*, so this minimum may be a high and short-lived one, whose energy is no guide to how strongly the face binds it.", "rev-vdW-DF2": -1.99, "r²SCAN+rVV10": -2.08, "optB88-vdW": -2.11, "RPBE": -0.31}, {"member": "γ-TiAl(110)", "note": "In DFT 2 of its 4 starts didn't stay whole, and the lowest of those became Al(CH3CH(CH2)CH3)(CH3CH(CH3)O)* + CH3CH(CH2)CH3*, so this minimum may be a high and short-lived one, whose energy is no guide to how strongly the face binds it.", "rev-vdW-DF2": -2.06, "r²SCAN+rVV10": -2.27, "optB88-vdW": -2.16, "RPBE": -0.29}], "agreement": {"margin": 0.05, "all methods but RPBE": {"on_each_member's_sign": {"agree": 2, "disagree": 0}, "on_each_pair's_order": {"agree": 0, "disagree": 0, "too_close_to_tell": 1}}, "all methods": {"on_each_member's_sign": {"agree": 2, "disagree": 0}, "on_each_pair's_order": {"agree": 0, "disagree": 0, "too_close_to_tell": 1}}, "r²SCAN+rVV10 against rev-vdW-DF2": {"on_each_member's_sign": {"agree": 2, "disagree": 0}, "on_each_pair's_order": {"agree": 1, "disagree": 0}, "mean_difference": -0.15, "mean_absolute_difference_as_percent_of_the_mean_size": 7.4, "mean_absolute_difference_in_changes_between_members_as_percent_of_their_mean_size": 171.4}, "optB88-vdW against rev-vdW-DF2": {"on_each_member's_sign": {"agree": 2, "disagree": 0}, "on_each_pair's_order": {"agree": 0, "disagree": 0, "too_close_to_tell": 1}, "mean_difference": -0.11, "mean_absolute_difference_as_percent_of_the_mean_size": 5.4, "mean_absolute_difference_in_changes_between_members_as_percent_of_their_mean_size": 28.6}, "RPBE against rev-vdW-DF2": {"on_each_member's_sign": {"agree": 2, "disagree": 0}, "on_each_pair's_order": {"agree": 0, "disagree": 0, "too_close_to_tell": 1}, "mean_difference": 1.73, "mean_absolute_difference_as_percent_of_the_mean_size": 85.2, "mean_absolute_difference_in_changes_between_members_as_percent_of_their_mean_size": 128.6}}}]}